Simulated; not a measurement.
{"formula": "Ca2Al3Si3O13", "space_group": "P2_1/m", "property": "band gap", "method": {"name": "HSE06, without phonons or spin–orbit coupling", "program": "dft", "known_error": "We have no test on such magnets, and in our tests on 44 magnetic insulators of 3d metals HSE06 missed the measured gap by 0.7 eV on average."}, "notes": ["Coordinates of k are in the reciprocal axes of the conventional cell.", "The remaining notes are on the crystal's structure and ground state.", "r²SCAN can choose the wrong magnetic order, or give one to a crystal that really has none."], "caution": "The crystal's structure or ground state is in some doubt; see the notes after the results.", "values": {"band_gap_eV": 1.83, "gap_type": "direct", "valence_top_at": "zone-boundary point k = (0, 0, 0.5)", "conduction_bottom_at": "zone-boundary point k = (0, 0, 0.5)", "least_direct_gap_eV": 1.83, "sizes_of_the_largest_moments_within_atomic_spheres_μB": {"O": 0.7}}, "structure": {"cell": {"a": 8.788, "b": 5.598, "c": 10.064, "beta": 114.48}, "sites": [["Ca", "2e", 0.1103, 0.25, 0.3604], ["Ca", "2e", 0.6602, 0.25, 0.0731], ["Al", "2a", 0, 0, 0], ["Al", "2d", 0.5, 0, 0.5], ["Al", "2e", 0.4362, 0.25, 0.7279], ["Si", "2e", 0.0828, 0.25, 0.7642], ["Si", "2e", 0.3679, 0.25, 0.1809], ["Si", "2e", 0.7901, 0.25, 0.4449], ["O", "2e", 0.1669, 0.25, 0.0805], ["O", "2e", 0.2779, 0.25, 0.8], ["O", "2e", 0.3923, 0.25, 0.353], ["O", "2e", 0.5678, 0.25, 0.6278], ["O", "2e", 0.8314, 0.25, 0.3073], ["O", "2e", 0.8498, 0.25, 0.958], ["O", "2e", 0.9749, 0.25, 0.5857], ["O", "4f", 0.0196, 0.02, 0.8261], ["O", "4f", 0.3085, 0.5053, 0.547], ["O", "4f", 0.4586, 0.0149, 0.148]], "relaxed_in": "r²SCAN", "starting_structure": "a calculated one from the Alexandria database"}, "ground_state": {"method": "r²SCAN", "program": "dft", "energy_above_hull_meV_per_atom": 68, "band_gap_eV": 0.57, "magnetic_order": "ferromagnetic", "kind_of_order_is_decided_in_this_method": false}, "notes_on_the_results": {"notes": ["Both edges belong to the minority spin.", "The remaining notes are on the crystal's structure and ground state.", "The magnetic order is undecided, since the lowest states are too close to rank with confidence."]}, "run_times": {"this_property": ["HSE06 single point (42 atoms, 16 k-points, spin-polarised): 1.9 min on 16 vCPUs (Intel Xeon)."]}}